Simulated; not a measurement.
{"title": "SiH₂* → SiH* + H*, bridging neighbouring atoms of two dimers in one row (Ge and Ge) on Ge(001)-2×1, strained by +1.5% in its plane", "sort": "decomposition of an adsorbed fragment", "process": "epitaxy on Ge from the vapour, or its doping, pretreatment or contamination", "equation": "SiH₂* → SiH* + H*", "surface": "Ge(001)-2×1, strained by +1.5% in its plane: rows of dimers, eight to a cell. It is clean but for the reacting site. The site is neighbouring atoms of two dimers in one row (Ge and Ge), which the group bridges. In the equation, * marks a group on the surface.", "series": [{"series": "decomposition of an adsorbed fragment, as the strain changes (reaction: SiH₂* → SiH* + H*; crystal: Ge; face: (001)-2×1; cover of the other sites: none; bridging neighbouring atoms of two dimers in one row (Ge and Ge))", "what_changes": "the strain", "here": "strained by +1.5% in its plane"}, {"series": "decomposition of an adsorbed fragment, as the crystal changes (reaction: SiH₂* → SiH* + H*; face: (001)-2×1; cover of the other sites: none; site: neighbouring atoms of two dimers in one row, bridged; strain: strained by +1.5% in its plane)", "what_changes": "the crystal", "here": "Ge, bridging neighbouring atoms of two dimers in one row (Ge and Ge)"}, {"series": "decomposition of an adsorbed fragment, as the site changes (reaction: SiH₂* → SiH* + H*; crystal: Ge; face: (001)-2×1; cover of the other sites: none; strain: strained by +1.5% in its plane)", "what_changes": "the site", "here": "bridging neighbouring atoms of two dimers in one row (Ge and Ge)"}], "method": {"slab": "The slab has 7 atomic layers, and was built, before its strain, at the bulk's r²SCAN+rVV10 lattice constants. Its lowest two layers are held, as is the underside's ending of H. The top's reconstruction and cover were chosen, and weren't tested against others. For this record DFT relaxed all but the 64 held atoms of the slab's 147 (Ge₁₁₂SiH₃₄), in a periodic cell of 16.24 by 16.24 Å at 90° (2.64 nm²) that is 25 Å high.", "dft": "Plane-wave PAW DFT in our DFT code, with a cutoff of 510 eV (around which the plane waves fade out), the single k-point (0.25, 0.25), Gaussian smearing of 0.02 eV and a dipole correction. Structures were converged on r²SCAN+rVV10's own forces, to 0.03 eV/Å unless a doubt says otherwise, by our optimiser, in which a learned potential only chooses the next point. Each energy is then a single point with a search for lower electronic states, magnetic ones included. The values in HSE06-D3(BJ), rev-vdW-DF2 and RPBE are such single points on r²SCAN+rVV10's structures, and not those methods' own minima or saddles. RPBE has no dispersion term, so can put a state that dispersion binds, as it does a large adsorbed molecule, far too high.", "search": "Paths were searched with the potential PET-MAD (PET-MAD-S 1.6, learned from r²SCAN without spin), with D3(BJ) added. From 2 choices of reacting atoms it relaxed 98 poses with the bonds half made, tried to climb from 4 of them to saddles, and drove the bonds from 10 other starts, and found 12 paths, repeats included. 2 of the lowest paths were then tried in DFT. The record gives one that runs downhill from the gas if there is one, and otherwise the lowest, preferring those without side reactions. Each saddle has a negative curvature in DFT, and was followed down on both sides. A lower path, or another reaction altogether, may exist.", "zero_point_terms": "They are harmonic, from the vibrations of 8 atoms at and around the reacting bonds, with all the others held. Each is for r²SCAN+rVV10's own states, and needn't suit a method whose value is between others. ", "warnings": "The optimiser's points go through the program's interface for dynamics, which can warn of a trajectory's energy whenever the search jumps to an unrelated structure. A real change of electronic state at a given structure shows against its single point, and is then listed as a doubt."}, "known_errors": ["This sort of step missed our check against measurements. Against a barrier that we estimated from the measured lifetime of SiH₃ on Si(001) and an assumed prefactor, with zero-point terms added and the lowest of our mechanisms, r²SCAN+rVV10 was 0.34 eV too low (36% of its size). On the same structures the error was 0.34 eV (37%) in HSE06-D3(BJ), 0.53 eV (56%) in rev-vdW-DF2, 0.40 eV (43%) in RPBE.", "In 94 random steps of this kind, a second search with two to four times the tries found a path more than 0.1 eV lower, or one with no barrier, in 6, where barriers averaged 1.0 eV. Six slower ones hadn't ended, and neither search can find a mechanism that wasn't among its routes.", "On our structures, mostly of non-metals, VASP's single points repeated 133 of r²SCAN+rVV10's barriers to 0.008 eV on average (1% of their mean size), and 159 reaction energies to 0.012 eV (1%). A finer k-mesh moved such values by under 0.01 eV on average (under 1%), and by 0.17 eV at most.", "Energies are electronic ones, extrapolated to no smearing, with no zero-point, thermal or entropy terms and no spin–orbit coupling. They hold for this slab and coverage, and the slab's size wasn't varied for this case."], "doubts": ["Some of these results are doubtful; see the notes after them."], "reacting_bonds": {"site_and_mechanism": "the group's H moves to a surface Ge atom that is bonded to its site", "bonds_to_form": ["H147–Ge16"], "bonds_to_break": ["Si145–H147"]}, "outcome": "One saddle was found on the path.", "values": [{"quantity": "barrier", "definition": "The energy of the saddle less that of the surface before the step. The path itself starts 0.03 eV above the latter, and no barrier between those two was calculated.", "eV": {"r²SCAN+rVV10": 1.03, "HSE06-D3(BJ)": 1.06, "rev-vdW-DF2": 0.75, "RPBE": 0.87}, "agreement": "The slab's 3 methods with dispersion span 0.31 eV, or 30% of r²SCAN+rVV10's value.", "zero_point_term_to_add_eV": {"r²SCAN+rVV10": -0.09}}, {"quantity": "reverse barrier", "definition": "The energy of the saddle less that of the path's end.", "eV": {"r²SCAN+rVV10": 0.72, "HSE06-D3(BJ)": 0.76, "rev-vdW-DF2": 0.64, "RPBE": 0.65}, "agreement": "The slab's 3 methods with dispersion span 0.12 eV, or 17% of r²SCAN+rVV10's value.", "zero_point_term_to_add_eV": {"r²SCAN+rVV10": -0.06}}, {"quantity": "reaction energy", "definition": "The energy of the path's end less that of the surface before the step. It's negative where the step releases energy. The product is the minimum in which this path ends, and may not be the lowest.", "eV": {"r²SCAN+rVV10": 0.3, "HSE06-D3(BJ)": 0.29, "rev-vdW-DF2": 0.12, "RPBE": 0.23}, "agreement": "The slab's 3 methods with dispersion agree on the sign, and span 0.18 eV, or 60% of r²SCAN+rVV10's value. RPBE, without dispersion, has the same sign as r²SCAN+rVV10.", "zero_point_term_to_add_eV": {"r²SCAN+rVV10": -0.03}}, {"quantity": "reaction energy to the lowest product found", "definition": "The same equation's energy, to the lowest product of a separate search over sites and conformers, which a learned potential proposed and DFT relaxed. No path to that product was calculated. This case's series take this value. Its route or site, before it relaxed: the group's H moves to a surface Ge atom that is bonded to its site. In it Ge12 is bonded to H147, Ge28, Ge24 and Ge11; Si145 is bonded to H146, Ge11, Ge15 and Ge27; H147 is bonded to Ge12.", "eV": {"r²SCAN+rVV10": -0.38, "HSE06-D3(BJ)": -0.39, "rev-vdW-DF2": -0.46, "RPBE": -0.38}, "agreement": "The slab's 3 methods with dispersion agree on the sign, and span 0.08 eV, or 21% of r²SCAN+rVV10's value. RPBE, without dispersion, has the same sign as r²SCAN+rVV10."}], "rate_constants": {"about": "log₁₀ of rates in s⁻¹ over one saddle at one site, by harmonic transition-state theory. Each takes its method's energies, and r²SCAN+rVV10's quantum vibrations of the atoms that the zero-point terms cover, with those under 50 cm⁻¹ raised to that. The spread is that of the methods with dispersion. It isn't the whole error, since tunnelling, other paths, anharmonic motion and the other atoms' entropy are left out. None is given where a barrier is too low for the theory, or from a molecule that the method binds by under 3kT. They haven't been checked against measurements, and aren't rates of growth or etching.", "tables": [{"of": "From the surface before the step over the saddle.", "rates": [{"celsius": 300, "log10_per_second": {"r²SCAN+rVV10": 4.7, "HSE06-D3(BJ)": 4.5, "rev-vdW-DF2": 7.1, "RPBE": 6.1}, "spread_in_decades": 2.6}, {"celsius": 400, "log10_per_second": {"r²SCAN+rVV10": 6.0, "HSE06-D3(BJ)": 5.8, "rev-vdW-DF2": 8.0, "RPBE": 7.1}, "spread_in_decades": 2.2}, {"celsius": 500, "log10_per_second": {"r²SCAN+rVV10": 6.9, "HSE06-D3(BJ)": 6.7, "rev-vdW-DF2": 8.7, "RPBE": 7.9}, "spread_in_decades": 2.0}]}, {"of": "Backwards from the path's end over the saddle. ", "rates": [{"celsius": 300, "log10_per_second": {"r²SCAN+rVV10": 6.9, "HSE06-D3(BJ)": 6.6, "rev-vdW-DF2": 7.7, "RPBE": 7.6}, "spread_in_decades": 1.1}, {"celsius": 400, "log10_per_second": {"r²SCAN+rVV10": 7.8, "HSE06-D3(BJ)": 7.5, "rev-vdW-DF2": 8.5, "RPBE": 8.4}, "spread_in_decades": 1.0}, {"celsius": 500, "log10_per_second": {"r²SCAN+rVV10": 8.5, "HSE06-D3(BJ)": 8.2, "rev-vdW-DF2": 9.1, "RPBE": 9.0}, "spread_in_decades": 0.9}]}]}, "states": {"about": "All of these are r²SCAN+rVV10's, unless a key names another method. An atom's number is its place in the cell, and a bonded neighbour is any atom within about 1.3 times the sum of the covalent radii, which at a saddle can be a mere contact. Energies count from the surface before the step, with any arriving gas far away. An imaginary wavenumber is from DFT's curvature along a direction that the optimiser's model gave, so its size is a lower limit. Stiff vibrations are the harmonic ones above 1300 cm⁻¹, of the atoms around the reacting bonds alone. Bader's charges are left out where their basins were doubtful, and on a slab with covalent bonds between like atoms, where their signs can mislead. Löwdin's are on another scale, and are too positive by the electrons that their orbitals miss, as their mean shows. Atoms' moments are Hirshfeld's. A slab's gap and edges are those of the whole thin slab at its k-points, surface states and underside included, so they aren't the material's own. Those points omit Γ, so they can overstate even the slab's gap, and serve only to compare states. The dipole is the whole cell's, and is positive where its positive end is on top.", "in_order": [{"state": "the surface before the step", "is": "a minimum", "energy_eV": 0.0, "lengths_Å": {"H147–Ge16": 4.48, "Si145–H147": 1.49}, "stiff_vibrations_per_cm": [2148, 2172], "bonded_neighbours_Å": {"Ge16": "Ge28 2.47, Ge32 2.48, Ge15 2.53", "Si145": "H147 1.49, H146 1.49, Ge11 2.46, Ge15 2.47", "H147": "Si145 1.49"}, "loewdin_charges_e": {"Ge16": 0.03, "Si145": 0.38, "H147": -0.06, "mean of all atoms": 0.03}, "moments_muB": {"cell": 0.0, "Ge16": -0.51, "Ge12": 0.51}, "gap_eV": {"r²SCAN+rVV10": 0.49, "HSE06-D3(BJ)": 0.81}, "band_edges_from_the_vacuum_eV": {"r²SCAN+rVV10": {"highest_filled": -4.94, "lowest_empty": -4.45}, "HSE06-D3(BJ)": {"highest_filled": -5.02, "lowest_empty": -4.21}}, "dipole_e_Å": -0.05}, {"state": "the path's start", "is": "a minimum", "energy_eV": 0.03, "lengths_Å": {"H147–Ge16": 4.67, "Si145–H147": 1.49}}, {"state": "the saddle", "is": "a saddle", "energy_eV": 1.03, "lengths_Å": {"H147–Ge16": 1.65, "Si145–H147": 2.13}, "angles_deg": {"Si145–H147–Ge16": 101}, "imaginary_wavenumber_per_cm": 530, "stiff_vibrations_per_cm": [1560, 2087], "bonded_neighbours_Å": {"Ge16": "H147 1.65, Ge28 2.47, Ge15 2.53, Ge32 2.56, Si145 2.92", "Si145": "H146 1.50, Ge15 2.38, Ge11 2.55, Ge16 2.92", "H147": "Ge16 1.65"}, "loewdin_charges_e": {"Ge16": 0.1, "Si145": 0.4, "H147": -0.04, "mean of all atoms": 0.03}, "gap_eV": {"r²SCAN+rVV10": 0.5, "HSE06-D3(BJ)": 0.74}, "dipole_e_Å": -0.01}, {"state": "the path's end", "is": "a minimum", "energy_eV": 0.3, "lengths_Å": {"H147–Ge16": 1.54, "Si145–H147": 4.09}, "stiff_vibrations_per_cm": [1984, 2046], "bonded_neighbours_Å": {"Ge16": "H147 1.54, Ge32 2.46, Ge28 2.49, Ge15 2.52", "Si145": "H146 1.53, Ge15 2.50, Ge11 2.54, Ge27 2.69", "H147": "Ge16 1.54"}, "loewdin_charges_e": {"Ge16": 0.1, "Si145": 0.08, "H147": -0.02, "mean of all atoms": 0.03}, "gap_eV": {"r²SCAN+rVV10": 0.55, "HSE06-D3(BJ)": 0.88}, "dipole_e_Å": -0.16}]}, "structures": {"about": "Positions in Å of the reacting groups and the atoms that hold them, with the vacuum along +z. The slab is periodic in its plane, so two bonded atoms may be printed a cell apart. The minima and saddles are r²SCAN+rVV10's.", "the path's start": "Ge11 9.05 8.43 15.27; Ge15 8.76 11.99 15.21; Ge16 11.23 12.05 14.77; Ge27 8.27 10.14 13.66; Ge28 12.12 9.92 13.96; Ge32 12.11 14.21 14.02; Si145 8.19 10.17 16.78; H146 6.70 10.20 16.75; H147 8.62 10.27 18.21", "the saddle": "Ge11 9.24 8.51 15.25; Ge15 8.73 12.10 15.03; Ge16 11.25 11.92 15.04; Ge27 8.25 10.14 13.67; Ge28 12.08 9.93 13.84; Ge32 12.08 14.17 14.13; Si145 9.31 10.57 16.75; H146 9.43 10.83 18.23; H147 11.27 11.39 16.60", "the path's end": "Ge11 9.14 8.19 15.09; Ge15 8.91 12.18 15.09; Ge16 11.42 12.13 15.17; Ge27 8.31 10.18 13.74; Ge28 12.12 10.01 14.08; Ge32 12.10 14.19 13.99; Si145 8.28 10.17 16.43; H146 9.79 10.19 16.64; H147 11.82 12.20 16.65"}, "notes_on_the_results": {"doubts": ["A further relaxation, which began with an unpaired electron on each lone dangling bond, lowered the surface before the step by 0.03 eV in r²SCAN+rVV10, and the values use that form. The way to it wasn't calculated, and any other state with two such bonds may be too high by about as much."]}, "run_times": ["relaxations with the learned potential PET-MAD and D3(BJ) (147 atoms): 40 s on 8 vCPUs (Intel Xeon).", "r²SCAN+rVV10 relaxation in our DFT code, with the learned potential PET-MAD choosing the steps, 8 runs (147 to 149 atoms): 104 to 822 s each on 16 vCPUs (AMD EPYC, Intel Xeon, Intel Xeon 6975P-C).", "r²SCAN+rVV10 single point in our DFT code, with a search for lower electronic states, 9 runs (147 atoms): 285 to 3,034 s each on 16 vCPUs (AMD EPYC, Intel Xeon).", "search for the step's paths with the learned potential PET-MAD and D3(BJ) (147 atoms): 3,311 s on 16 vCPUs (AMD EPYC).", "r²SCAN+rVV10 search for saddles and their ends in our DFT code, with the learned potential PET-MAD choosing the steps (147 atoms): 2,139 s on 16 vCPUs (AMD EPYC).", "rev-vdW-DF2 single point in our DFT code, with a search for lower electronic states, 2 runs (147 atoms): 176 to 330 s each on 16 vCPUs (AMD EPYC).", "RPBE single point in our DFT code, with a search for lower electronic states, 2 runs (147 atoms): 213 to 674 s each on 16 vCPUs (AMD EPYC, Intel Xeon).", "HSE06-D3(BJ) single point in our DFT code, with a search for lower electronic states, 2 runs (147 atoms): 1,138 to 1,887 s each on 32 vCPUs (AMD EPYC, AMD EPYC 9755).", "rev-vdW-DF2 single points on 2 structures in our DFT code, with a search for lower electronic states (147 atoms): 401 s on 16 vCPUs (AMD EPYC).", "RPBE single points on 2 structures in our DFT code, with a search for lower electronic states (147 atoms): 451 s on 16 vCPUs (Intel Xeon).", "a run of our DFT code that needed more memory, 2 runs (147 atoms): 575 to 1,002 s each on 16 vCPUs (AMD EPYC, Intel Xeon).", "HSE06-D3(BJ) single points on 2 structures in our DFT code, with a search for lower electronic states (147 atoms): 3,919 s on 32 vCPUs (AMD EPYC 9755).", "r²SCAN+rVV10 force constants by finite differences in our DFT code, 3 runs (147 atoms): 1,697 to 4,444 s each on 16 vCPUs (AMD EPYC, Intel Xeon).", "search for the lowest product with the learned potential PET-MAD and D3(BJ) (147 atoms): 433 s on 16 vCPUs (AMD EPYC)."]}